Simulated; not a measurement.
{"material": "A free film of tetragonal (P4₂/nmc) HfO2 with (112) faces, 16 layers of cations thick, at its crystal's own lattice, bare", "series": ["A free film of tetragonal (P4₂/nmc) HfO2 with (112) faces, at its crystal's own lattice, bare. What changes is the thickness.", "A free film of HfO2 with faces that come from the fluorite cube's {110}, 16 layers of cations thick, at its crystal's own lattice, bare. What changes is the phase and its face.", "A free film of a compound in the phase tetragonal (P4₂/nmc) with (112) faces, 16 layers of cations thick, at its crystal's own lattice, bare. What changes is the compound."], "method": "Plane-wave PAW DFT in VASP 6.6.1, with static nuclei and a 600 eV cutoff, on a neutral periodic film of Hf32O64 with 14 Å of vacuum and a dipole correction. It was cut from the crystal's r²SCAN+rVV10 structure (indexed on a cell of 3.565, 3.565 and 5.157 Å at 90.0°, 90.0° and 90.0°), with a face of 5.042 × 7.212 Å at 90.0°. Energies are on a 2×1 k-mesh that is shifted off Γ. Levels are on a 2×2 one with Γ, which can miss a band's edge, and so are HSE06's energies, as differences from r²SCAN+rVV10's. One-shot HSE06 is HSE06's energy and levels on r²SCAN+rVV10's orbitals, without self-consistency. There is no vibrational energy, substrate or electrode. The learned potential PET-MAD, with an electrostatic term of ours, relaxed 226 arrangements of a face on 1 cut between the layers of cations, with the inside held, and then 26 whole films. It also relaxed 17 starts made from the forms that like films take at another thickness or strain, in a smaller cell or in a like compound. With steps from PET-MAD, r²SCAN+rVV10 relaxed 10 structures, and this is the lowest that keeps the phase. The others ended -1.61, -1.61, -2.70, -2.70, -2.70, -2.70, -2.70, -2.71 and -2.71 eV from it. No larger cell was searched, and no other phase unless this film or a like one fell into it. It was held to the symmetry that it was cut with. The other functionals' values are single points on that structure and on its crystal's. By our own marks, a film keeps its phase if at most a twentieth of its middle layers' bonds break, as few are new, and as vectors they lie within 0.3 Å of the crystal's on average, and keep 40% of the differences between their lengths. A bond that moves by over 1.2 Å counts as broken.", "known_errors": ["r²SCAN+rVV10's bare surface energies, as means over Wulff shapes, against 17 measured on oxides, nearly all by calorimetry on powders: 28% off on average (our mark is 25%), and 7 are too large in size; the changes between them are 79% off (mark 50%), and 37 of 49 go the right way. This missed our marks. The measurements disagree too: monoclinic ZrO2 has 3.45 J/m² by its heat of solution (Radha et al., 2009), and 1.93 by that of adsorbing water (Drazin and Castro, 2015).", "r²SCAN+rVV10's shifts of the outer atoms, against 18 from diffraction on TiO2, Al2O3, MgO and ZnO: 64% off on average (our mark is 40%), and 12 are too large in size; 16 of 18 have the right sign. This missed our marks.", "The crystals' ionisation energies in HSE06, one-shot or self-consistent, against 9 from photoemission on oxides and GaN: 7% off on average (our mark is 10%), and 3 are too large in size; the changes between them are 71% off (mark 50%), and 24 of 27 go the right way. This missed our marks.", "A search with twice the effort, from another seed, found a lower form, by over 0.02 J/m², in 0 of 40 bare films that keep their phase. The largest gain was 0.00 J/m², or 0% of their mean surface energy.", "The records give the forms so found, but a film with no such start may have missed as much.", "In PBEsol, Quantum ESPRESSO's energies for each area differ from VASP's by 1.1% on average, in 82 of our bare films.", "On average over the 348 of our bare HfO2 films that had both, one-shot HSE06 differs from self-consistent HSE06 by 0.3% in the energy for each area, +0.05 eV (+0.6%) in the ionisation energy and +0.13 eV (+2.5%) in the gap.", "Another code, our DFT code, with its own PAW files, puts the polar, antipolar and tetragonal crystals' r²SCAN+rVV10 energies over the monoclinic's within 2.1 meV per cation of VASP's, and within 3.5%."], "thickness_at_the_crystal's_density_nm": 2.88, "r²SCAN+rVV10_phase": "Of the 128 bonds that its middle has as cut, it has broken 0, and it has made 0 new. As vectors they lie 0.02 Å from the crystal's, and have 101% of the differences between their lengths. The coordination there is 6.7. So it keeps its phase, but only while its symmetry is held. Without its symmetry, the lowest film that was found lies 2.71 eV a cell (85 meV per cation) lower in r²SCAN+rVV10, at the same lattice. Of the 128 bonds that that one's middle has as cut, it has broken 16, and it has made 0 new. As vectors they lie 0.56 Å from the crystal's, and have 119% of the differences between their lengths. The coordination there is 6.8. So it has left its phase, as it was cut. Of the compound's crystals that we calculated, each turned and strained to fit, the nearest to its middle is polar orthorhombic (Pca2₁), with the atoms a root-mean-square 0.01 Å off, and the next is rhombohedral (R3), at 0.30 Å.", "energies": {"about": "The film's energy over that of its crystal, for the area of its two faces, so it's their mean.", "surface_energy_J_per_m2": {"r²SCAN+rVV10": 2.095, "r²SCAN": 1.838, "PBEsol": 1.708, "LDA": 1.918, "one-shot HSE06": 1.695, "spread_as_percent_of_the_main_value": 19}, "the_compound's_usual_phase": "monoclinic (P2₁/c)", "the_film's_energy_over_that_phase's_crystal_meV_per_cation": {"r²SCAN+rVV10": 424.9, "r²SCAN": 408.3, "PBEsol": 377.1, "LDA": 386.7, "one-shot HSE06": 395.9}, "its_own_crystal's_part_of_that_meV_per_cation": {"r²SCAN+rVV10": 127.8, "r²SCAN": 147.5, "PBEsol": 134.8, "LDA": 114.6, "one-shot HSE06": 155.5}}, "r²SCAN+rVV10_stress": {"about": "The film's stress beyond its crystal's, as the mean of its two faces. It's positive where a face would shrink, and x is along the cell's first axis.", "surface_stress_N_per_m": {"xx": -3.5, "yy": 4.1, "xy": -0.02}}, "levels_eV": {"the_top's_vacuum_over_the_bottom's": {"r²SCAN+rVV10": 0.0, "r²SCAN": 0.0, "PBEsol": 0.0, "LDA": 0.0}, "about_the_edges": "Against the vacuum beside each face. The film's own edges are its last filled and first empty levels, wherever in the film they lie. The crystal's edges are those of the bulk, placed by the mean potential at the middle layers' cations, so they leave out surface states and confinement.", "the_film's_own_edges": {"r²SCAN+rVV10": {"top": {"ionisation_energy": 5.61, "electron_affinity": 1.46}, "bottom": {"ionisation_energy": 5.61, "electron_affinity": 1.46}, "gap": 4.15}, "one-shot HSE06": {"top": {"ionisation_energy": 6.36, "electron_affinity": 1.24}, "bottom": {"ionisation_energy": 6.36, "electron_affinity": 1.24}, "gap": 5.13}}, "the_crystal's_edges": {"r²SCAN+rVV10": {"top": {"ionisation_energy": 6.14, "electron_affinity": 0.96}, "bottom": {"ionisation_energy": 6.14, "electron_affinity": 0.96}, "gap": 5.17}, "one-shot HSE06": {"top": {"ionisation_energy": 6.85, "electron_affinity": 0.5}, "bottom": {"ionisation_energy": 6.85, "electron_affinity": 0.5}, "gap": 6.35}}}, "r²SCAN+rVV10_structure": {"about": "Coordinations are Hoppe's effective ones, with their weighted bond lengths. An anion's charge is Bader's, with its hydrogens'. A face's anions are those down to 1.2 Å under its outer layer of cations.", "space_group_within_0.05_A": "P2_1/c", "its_cut_leaves_two_like_faces": true, "the_crystal": {"coordination": 6.8, "bond_A": 2.143, "bader_charge_e": 2.67, "anions": ["8 O on 4 cations at 2.21 Å, -1.34 e"]}, "layers_of_cations_from_the_top": {"coordination": [5.2, 6.4, 6.5, 7.0, 6.9, 6.6, 6.8, 6.8, 6.8, 6.8, 6.6, 6.9, 7.0, 6.5, 6.4, 5.2], "bond_A": [2.077, 2.125, 2.119, 2.15, 2.147, 2.135, 2.146, 2.144, 2.144, 2.146, 2.135, 2.147, 2.15, 2.119, 2.125, 2.077], "bader_charge_e": [2.59, 2.65, 2.67, 2.68, 2.68, 2.67, 2.68, 2.67, 2.67, 2.68, 2.67, 2.68, 2.68, 2.67, 2.65, 2.59]}, "spacings_between_them_A": [1.361, 2.083, 1.683, 1.846, 1.791, 1.805, 1.802, 1.802, 1.802, 1.805, 1.791, 1.846, 1.683, 2.083, 1.361], "their_changes_from_the_crystal's_percent": [-24.5, 15.6, -6.7, 2.4, -0.6, 0.1, 0.0, 0.0, 0.0, 0.1, -0.6, 2.4, -6.7, 15.6, -24.5], "each_face's_anions_and_any_foreign_ones_inside": {"top": ["4 O on 3 cations at 2.16 Å, -1.31 e"], "bottom": ["4 O on 3 cations at 2.16 Å, -1.31 e"]}, "cell_A": [[5.042, 0.0, 0.0], [0.0, 7.212, 0.0], [0.0, 0.0, 41.3]], "fractional_positions": {"O": "0.2379 0.6512 0.8309; 0.7621 0.1512 0.8309; 0.7584 0.6130 0.8250; 0.2416 0.1130 0.8250; 0.2636 0.3950 0.7864; 0.7365 0.8950 0.7864; 0.7647 0.3562 0.7801; 0.2353 0.8562 0.7801; 0.3018 0.1498 0.7442; 0.6982 0.6498 0.7442; 0.7937 0.0977 0.7337; 0.2063 0.5977 0.7337; 0.2489 0.8901 0.7005; 0.7511 0.3901 0.7005; 0.7497 0.8338 0.6922; 0.2503 0.3338 0.6922; 0.2411 0.6297 0.6574; 0.7589 0.1297 0.6574; 0.7420 0.5821 0.6485; 0.2580 0.0821 0.6485; 0.2495 0.3768 0.6132; 0.7505 0.8768 0.6132; 0.7519 0.3260 0.6051; 0.2481 0.8260 0.6051; 0.2523 0.1202 0.5698; 0.7477 0.6202 0.5698; 0.7527 0.0718 0.5610; 0.2473 0.5718 0.5610; 0.2497 0.8655 0.5261; 0.7503 0.3655 0.5261; 0.7499 0.8151 0.5176; 0.2501 0.3151 0.5176; 0.2499 0.6097 0.4824; 0.7501 0.1097 0.4824; 0.7497 0.5593 0.4739; 0.2503 0.0593 0.4739; 0.2527 0.3530 0.4390; 0.7473 0.8530 0.4390; 0.7523 0.3045 0.4302; 0.2477 0.8045 0.4302; 0.2519 0.0987 0.3949; 0.7481 0.5987 0.3949; 0.7495 0.0480 0.3868; 0.2505 0.5480 0.3868; 0.2420 0.8427 0.3514; 0.7580 0.3427 0.3514; 0.7411 0.7951 0.3426; 0.2589 0.2951 0.3426; 0.2497 0.5910 0.3078; 0.7503 0.0910 0.3078; 0.7489 0.5346 0.2995; 0.2511 0.0346 0.2995; 0.2937 0.3271 0.2663; 0.7063 0.8271 0.2663; 0.8018 0.2749 0.2558; 0.1982 0.7749 0.2558; 0.2647 0.0686 0.2199; 0.7353 0.5686 0.2199; 0.7635 0.0297 0.2136; 0.2364 0.5297 0.2136; 0.7416 0.3117 0.1750; 0.2584 0.8117 0.1750; 0.2621 0.2735 0.1691; 0.7379 0.7735 0.1691", "Hf": "0.0117 0.8769 0.8214; 0.9883 0.3769 0.8214; 0.5033 0.1307 0.7884; 0.4967 0.6307 0.7884; 0.0185 0.3490 0.7380; 0.9815 0.8490 0.7380; 0.4921 0.6106 0.6972; 0.5079 0.1106 0.6972; 0.0032 0.8605 0.6525; 0.9968 0.3605 0.6525; 0.5014 0.1016 0.6092; 0.4986 0.6016 0.6092; 0.0007 0.3448 0.5655; 0.9993 0.8448 0.5655; 0.4998 0.5900 0.5218; 0.5002 0.0900 0.5218; 0.9998 0.8347 0.4782; 0.0002 0.3347 0.4782; 0.5007 0.0799 0.4345; 0.4993 0.5799 0.4345; 0.0014 0.3232 0.3908; 0.9986 0.8232 0.3908; 0.5032 0.5643 0.3475; 0.4968 0.0643 0.3475; 0.9921 0.8142 0.3028; 0.0079 0.3142 0.3028; 0.5185 0.0758 0.2620; 0.4815 0.5758 0.2620; 0.0033 0.2940 0.2116; 0.9967 0.7940 0.2116; 0.5117 0.5478 0.1786; 0.4883 0.0478 0.1786"}}, "run_times": ["a crystal's r²SCAN+rVV10 relaxation in VASP, with steps from PET-MAD, 6 runs (12 atoms): 264 to 519 s each on 8 vCPUs (AMD EPYC).", "a search of the faces with the learned potential PET-MAD, 2 runs (96 atoms): 282 to 548 s each on 16 vCPUs (Intel Xeon).", "a film's r²SCAN+rVV10 relaxation in VASP, with steps from PET-MAD, 29 runs (96 atoms): 677 to 2,808 s each on 32 vCPUs (AMD EPYC, Intel Xeon).", "relaxations with the learned potential PET-MAD, 2 runs (96 atoms): 284 to 377 s each on 8 vCPUs (AMD EPYC).", "a film's single points in VASP, in r²SCAN+rVV10, r²SCAN, PBEsol and the LDA, with Bader's charges by critic2 (96 atoms): 1,852 s on 32 vCPUs (AMD EPYC).", "a film's one-shot HSE06 single point in VASP, after one in r²SCAN+rVV10 (96 atoms): 1,538 s on 32 vCPUs (AMD EPYC).", "a crystal's single points in VASP, in r²SCAN+rVV10, r²SCAN, PBEsol and the LDA, with Bader's charges by critic2, 2 runs (12 atoms): 172 to 288 s each on 8 vCPUs (AMD EPYC, Intel Xeon).", "a crystal's one-shot HSE06 single point in VASP, after one in r²SCAN+rVV10, 3 runs (12 atoms): 135 to 157 s each on 8 vCPUs (AMD EPYC).", "a crystal's r²SCAN+rVV10 relaxation in VASP, with steps from PET-MAD, 3 runs (12 to 24 atoms): 415 to 482 s each on 16 vCPUs (AMD EPYC).", "a crystal's single points in VASP, in r²SCAN+rVV10, r²SCAN, PBEsol and the LDA, with Bader's charges by critic2 (12 atoms): 176 s on 16 vCPUs (AMD EPYC)."]}